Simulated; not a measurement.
{"step": "Al(CH3)3Cl* + RuCl(CO)3* → Ru(CH3)Cl(CO)3* + Al(CH3)2Cl*", "face": "Ru(0001)", "about": "Part of a network of reactions for the thermal atomic layer deposition of Ru on itself. The slab was cut from the crystal at rev-vdW-DF2's lattice (a = 2.711, c = 4.276 Å), and is 6.4 Å thick, with its lowest 50% of atoms held. In rev-vdW-DF2's tests of this slab with Cl, CO and an adatom, a finer k-mesh than the energies' moved an energy of adsorption by up to 0.01 eV (0.5%), a wider cell (where the site was the same) by 0.01 eV (0.6%), and more held layers by 0.07 eV (3.3%), where the percentages are of those energies' mean size.", "method": "Plane-wave PAW DFT in our DFT code. rev-vdW-DF2 made the structures and vibrations, from starts that learned potentials proposed, and r²SCAN+rVV10, optB88-vdW and RPBE are single points on those structures. optB88-vdW is close kin to rev-vdW-DF2, so their agreement shows little, and RPBE has no dispersion, so it binds large fragments too weakly. A star marks what is adsorbed. Each fragment is alone in its cell on a clean face, where a film that grows is crowded and rough. Energies are electronic, with no zero-point energy unless they say so. The slab is Ru100, with its lowest 50 atoms held, in a cell of 1.59 nm² by 25 Å, with a dipole correction. Its k-mesh is 2×2 shifted for structures and 3×3 shifted for energies, which are extrapolated from a Gaussian smearing of 0.2 eV. Each energy had a search for lower electronic states. rev-vdW-DF2's also tested for a magnet, and the other methods have spin only where it found one. Wavenumbers are with the slab held still, so by the reduced mass the stretch of a bond to one of its atoms is too low, by up to about half where that atom is much the lighter. Reactants and products are each at their lowest found, and apart, from runs that aren't among those timed here. For a metal complex that any cycle doses, a whole silane, H2, O2, O3 and N2O, that is only among the forms in which it lands from the gas. Atoms count as bonded within 1.22 times the sum of their covalent radii plus 0.1 Å, and hollows of different stacking aren't told apart.", "search": "The learned potential PET-MAD began 18 scans and 40 guesses with the bonds half made, and refined the lowest. Another learned potential climbed from 32 copies of the lowest tops. DFT tried 3 of the lowest paths, and a lower one may exist. Moves between sites and conformers are taken to be faster than the step. One calculator jumped between all these structures, which is the likely cause of any warning on its trajectory's energy.", "known_errors": ["Against 15 barriers of small molecules on Ru, Rh, Ir and NiAl, derived from measurements (three are those of functionals that match molecular beams, one of them RPBE), the mean absolute error was 0.41 eV (46% of the mean size) in rev-vdW-DF2, 0.50 (55%) in r²SCAN+rVV10, 0.35 (39%) in optB88-vdW and 0.16 (18%) in RPBE. On average rev-vdW-DF2 put the 7 from the gas 0.56 eV (77%) too low, the 5 splittings on the surface 0.29 eV (31%) too low and the 3 recombinations 0.28 eV (22%) too high. In rev-vdW-DF2, 29 differences between them of over 0.2 eV (0.87 on average) were 58% off, and 86% had the right sign. So rev-vdW-DF2 missed our pass mark (0.2 eV and 25%, with differences under 50% off and 85% right in sign). RPBE met it. Trends between faces are barely tested. No measured case had a halogen, a precursor or a large ligand, or was on Mo or a silicide.", "In all 26 whole reactions that were checked against tabulated enthalpies (of metal halides, carbonyls and RuO₄), all four methods put the way from the gaseous precursor to the film too far uphill, by a mean 1.6 to 1.9 eV a molecule (47% to 57% of the mean size). Their spread doesn't show this error, and how it's shared among the steps is unknown.", "A random 162 steps were searched again on PET-MAD alone, about three times as hard and from another seed. In rev-vdW-DF2 its top was over 0.1 eV lower (about 14% of a typical barrier) in 24, and that much higher in 11. Only 10 of the lower ones were converged saddles that lead to the products, and those were at most 0.5 eV lower.", "As a test of the program alone, VASP made r²SCAN+rVV10 single points on the same structures for 1099 steps of smaller fragments without spin. Its barriers differed from our DFT code's by a mean 0.004 eV (0.6% of their mean size), and by at most 0.03."], "outcome": "On the lowest proposed path DFT couldn't converge this step's saddle, so the barrier is only an estimate, which may be too high or too low. The top is no stationary point: DFT relaxed it with its reacting coordinates held where PET-MAD's path was highest, and with springs on any other bond within the adsorbate that was about to part. Its distances from the slab were held too, as a first relaxation slid away from that point or was otherwise unsound. ", "reaction_energy_eV": {"rev-vdW-DF2": 0.96, "r²SCAN+rVV10": 1.0, "optB88-vdW": 0.83, "RPBE": 0.8, "range": "0.20 eV, 22% of their mean size (0.17 eV without RPBE)", "signs": "agree"}, "in_rev-vdW-DF2": {"apart": {"Al(CH3)3Cl*": "Al to 3 Ru; C to 2 Ru (×2); H to 1 Ru (×2); Cl to 1 Ru", "RuCl(CO)3*": "Ru to 3 Ru; C to 1 Ru (×2); C to 3 Ru; Cl to 1 Ru", "Al(CH3)2Cl*": "Al to 3 Ru; Cl to 1 Ru", "Ru(CH3)Cl(CO)3*": "Ru to 3 Ru; C to 3 Ru; C to 1 Ru (×2); Cl to 1 Ru"}, "at_the_top": {"bonds_to_the_slab_Å": {"C2–Ru(s)": [2.16], "Cl14–Ru(s)": [2.46], "Ru15–Ru(s)": [2.5, 2.74, 2.76], "C18–Ru(s)": [2.07], "C20–Ru(s)": [1.95, 2.36], "O21–Ru(s)": [2.3], "Cl22–Ru(s)": [2.44]}, "own_bonds_Å": {"Al1–C2": 2.32, "C2–H4": 1.14, "Al1–C6": 1.95, "Al1–C10": 1.95, "Al1–Cl14": 2.24, "Ru15–C16": 1.9, "C16–O17": 1.15, "Ru15–C18": 2.05, "C18–O19": 1.18, "Ru15–C20": 2.17, "C20–O21": 1.22, "Ru15–Cl22": 2.43}, "bader_charge_e": -1.29, "bader_charges_e": {"Al1": 2.29, "C2": -0.49, "C6": -0.74, "C10": -0.71, "Cl14": -0.71, "Ru15": 0.57, "C16": 0.92, "O17": -1.11, "C18": 0.74, "O19": -1.11, "C20": 0.54, "O21": -1.09, "Cl22": -0.47}, "work_function_eV": {"clean": 5.29, "with_it": 5.04}, "d_band_centre_of_the_bonded_atoms_when_clean_eV": -1.46, "largest_move_of_a_slab_atom_Å": 0.18}}, "notes": ["Whatever has over nine atoms other than H is in a wider cell than the rest. Each energy is taken against its own cell's clean slab."], "doubts": ["Some of these results are doubtful; see the notes after them."], "notes_on_the_results": {"doubts": ["Al(CH3)3Cl* is 1.31 eV higher in rev-vdW-DF2 in the lowest pose found with no bond past the usual limit.", "RuCl(CO)3* has a ligand that touches its Ru only by another atom than the usual C, which is 2.65 Å away.", "Ru(CH3)Cl(CO)3* has a ligand that touches its Ru only by another atom than the usual C, which is 2.68 Å away."]}, "run_times": ["a search for a fragment's poses with the learned potential PET-MAD (114 atoms): 1,679 s on 16 vCPUs (Intel Xeon).", "a search for a step's saddles with the learned potential PET-MAD (122 atoms): 4,705 s on 16 vCPUs (Intel Xeon).", "rev-vdW-DF2 search for a saddle and its ends in our DFT code, with the learned potential PET-MAD choosing the steps, 2 runs (122 atoms): 3,801 to 6,400 s each on 16 vCPUs (AMD EPYC).", "rev-vdW-DF2 relaxation of a slab in our DFT code (100 atoms): 82 s on 16 vCPUs (AMD EPYC).", "rev-vdW-DF2 single point on a slab in our DFT code, with a search for lower electronic states, 3 runs (100 to 122 atoms): 47 to 2,333 s each on 16 vCPUs (AMD EPYC, Intel Xeon).", "r²SCAN+rVV10 single point on a slab in our DFT code, with a search for lower electronic states, 2 runs (100 to 122 atoms): 266 to 414 s each on 16 vCPUs (AMD EPYC).", "optB88-vdW single point on a slab in our DFT code, with a search for lower electronic states, 2 runs (100 to 122 atoms): 78 to 309 s each on 16 vCPUs (AMD EPYC, Intel Xeon).", "RPBE single point on a slab in our DFT code, with a search for lower electronic states, 2 runs (100 to 122 atoms): 54 to 214 s each on 16 vCPUs (AMD EPYC, Intel Xeon).", "searches for saddles and their ends with a learned potential, and not DFT (122 atoms): 47 s on one shared H100.", "rev-vdW-DF2 relaxation of a held top in our DFT code, with the learned potential PET-MAD choosing the steps (122 atoms): 844 s on 16 vCPUs (Intel Xeon).", "rev-vdW-DF2 force constants of an adsorbate by finite differences in our DFT code, 4 runs (122 atoms): 1,223 to 2,511 s each on 16 vCPUs (AMD EPYC, Intel Xeon)."]}